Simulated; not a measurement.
{"formula": "Mn3Au4", "space_group": "I4/mmm", "property": "magnetic moments under pressure", "method": {"name": "r²SCAN, from cells of slightly less and more volume with the shape and atoms relaxed, at 0 K", "program": "dft", "known_error": "In our tests of r²SCAN on three strongly magnetic metals, the net moment's fall with pressure was within 12% of the measured one in two of them, but three times too small in YFe₂, and in 29 crystals whose d ln m/d ln V was 1 or more, another meta-GGA found no magnetic order in half, and typically differed by a factor of two in the rest."}, "notes": ["r²SCAN can give V, Cr or Mn moments that are too large, or that the real metal lacks, and may then make it far too soft. In one test, on ten metals in which a third or more of the atoms were of those elements and had at least 1 μB, three bulk moduli were 24 to 43% below the measured ones, and the rest within 18%.", "The values leave out spin–orbit coupling.", "The remaining notes are on the crystal's structure and ground state.", "r²SCAN can give a metal moments that are too large, or that the real one lacks, and can choose the wrong order.", "r²SCAN's large moments on Mn made several metals' volumes over 5% too large in our tests."], "structure": {"cell": {"a": 3.399, "c": 20.088}, "sites": [["Mn", "2a", 0, 0, 0], ["Mn", "4e", 0, 0, 0.2876], ["Au", "4e", 0, 0, 0.1499], ["Au", "4e", 0, 0, 0.4302]], "relaxed_in": "r²SCAN", "starting_structure": "a calculated one from the Alexandria database"}, "values": {"log_moment_slope_with_log_volume": 0.41, "hydrostatic_bulk_modulus_GPa": 116}, "ground_state": {"method": "r²SCAN", "program": "dft", "energy_above_hull_meV_per_atom": 36, "magnetic_order": "antiferromagnetic"}, "notes_on_the_results": {"notes": ["With 2% less and more volume (steps of 0.02 in ln V), and the shape and atoms relaxed, in the same magnetic order, the pressure changes by +2.45 and −2.20 GPa, which is a bulk modulus of 116 GPa. Each 1% of volume changes a by 0.43% and c by 0.14%.", "The integral of the spin density's size, which is 1.93 μB per atom, changes by −0.84% when squeezed and by +0.80% when stretched, so d ln m/d ln V is 0.41."]}, "run_times": {"this_property": ["r²SCAN relaxation in a fixed cell, 5 runs (14 atoms, 400 k-points, spin-polarised): from 13 s (2 steps) to 36 s (1 step) on 16 vCPUs, summing to 98 s."]}}